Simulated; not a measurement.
{"formula": "Y2C", "space_group": "R-3m", "property": "relaxed structure and ground state", "method": {"name": "r²SCAN+D3", "program": "dft", "in_general": "The crystal is relaxed with density functional theory in a plane-wave PAW code, using r²SCAN+D3, with spin. That is r²SCAN, a meta-GGA functional, with the D3(BJ) correction for dispersion forces. DFT starts from a learned potential's guess (PET-MAD or PET-OMat) where that lies near the starting structure, and from the starting structure too where the guess goes far. A few collinear magnetic orders are tried wherever a moment survives, and the relaxation keeps the starting symmetry unless such an order lowers it. All this is at 0 K, for perfectly ordered crystals, without zero-point energy, spin–orbit coupling or a Hubbard U. D3 adds an attraction between pairs of atoms, whose strength goes by their elements and their numbers of neighbours. It is used with Becke–Johnson damping and without its three-body term. D4 has one, but its pair terms differ too, since they depend on charges and have other fitted numbers. In the binding between layers, chains or molecules, that difference outweighed the triples in about half of 38 crystals that we compared. For some elements the pairs' strength can change abruptly with the number of neighbours, which put steps of up to 75 meV per atom in the energies of their measured crystals as we scaled the cells. Such steps turned up with Cr, Mn, Fe, Co, Ni, Ge, Mo, Tc, Ru, Pd, In, Sn, W, Re, Tl and Pb, though seldom with some of them."}, "values": {"volume_Å3_per_atom": 22.83, "density_g_per_cm3": 4.6, "formation_energy_eV_per_atom": -0.425, "band_gap_eV": 0.0, "magnetic_order": "ferromagnetic", "net_spin_moment_μB_per_formula_unit": 0.29, "largest_atomic_spin_moment_μB": 0.02}, "structure": {"cell": {"a": 3.604, "c": 18.267}, "sites": [["Y", "6c", 0, 0, 0.2599], ["C", "3a", 0, 0, 0]], "relaxed_in": "r²SCAN+D3", "starting_structure": "a measured one from the Crystallography Open Database", "before_relaxation": {"space_group": "R-3m", "cell": {"a": 3.625, "c": 17.964}, "sites": [["Y", "6c", 0, 0, 0.2579], ["C", "3a", 0, 0, 0]]}}, "measured": ["Measured at an unlisted temperature: a = 3.625 Å and c = 17.964 Å (Maehlen et al., Journal of Alloys and Compounds 351, 151, 2003; COD 1531888). The relaxed volume is 0.5% larger. In the measured cell, the relaxed fractional coordinates put every atom within 0.04 Å of its measured place."], "notes_on_the_results": {"notes": ["Relaxed Y₂C: space group R-3m, 3 atoms in the primitive cell, 22.83 Å³ per atom, 4.60 g/cm³", "Neighbours: Y has 3 C at 2.48 Å and 9 Y (3 at 3.39 and 6 at 3.60 Å). C has 6 Y at 2.48 Å [CY₆ octahedron, angles 87 to 93°].", "The strongest bonds, judged by their lengths, form layers, and the shortest contact between those is Y–Y at 3.99 Å.", "Formation energy: −0.425 eV per atom, from hcp Y (space group P6_3/mmc, ferromagnetic in r²SCAN+D3, unlike the real metal; the moments lower it by about 40 meV per atom) and graphite (space group P6_3/mmc).", "Magnetism: ferromagnetic, with a net moment of 0.29 μB per formula unit (μ₀M = 0.049 T). It lies between the atoms. DFT often gives a metal weak moments that the real one lacks, so these may not be real.", "This is the lowest state found from seven collinear starts. On the structure relaxed from parallel spins, rougher runs with fewer k-points give the states these energies in meV per Y: parallel, 0; no moments, +15.2. With each relaxed and with the full k-points, the best other state lies 16.3 meV per Y higher. Most of the moment lies outside the spheres of the atoms that count as magnetic, so these energies aren't couplings between those atoms' spins, and aren't counted as such.", "Band gap (r²SCAN+D3): none, so it is a metal. The density of states at the Fermi level, averaged over about 0.1 eV, is 0.41 per eV per atom. Its spin polarisation is 6%, in favour of the minority spin."]}, "run_times": {"this_calculation": ["r²SCAN+D3 single point, 10 runs: from 3 s (3 atoms, 500 k-points, light settings) to 8 s (6 atoms, 250 k-points, spin-polarised, light settings) on 4 vCPUs (AMD EPYC), summing to 52 s.", "r²SCAN+D3 relaxation, 2 runs (3 atoms): 4 s (500 k-points, 4 steps) and 9 s (578 k-points, spin-polarised, 6 steps) on 4 vCPUs (AMD EPYC).", "r²SCAN+D3 relaxation, 2 runs (3 atoms, 2,916 k-points, 4 steps): 12 s and 15 s (spin-polarised) on 16 vCPUs (Intel Xeon).", "r²SCAN+D3 single point with band energies (3 atoms, 2,916 k-points, bands at 300 k-points, spin-polarised): 14 s on 16 vCPUs (Intel Xeon).", "s-dftd3, D3 dispersion energies at several volumes (3 atoms): 1 s on 4 vCPUs (Intel Xeon).", "Together these used 15 vCPU-minutes."]}}